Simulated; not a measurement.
{"formula": "LiIn(IO3)4", "space_group": "P-1", "property": "band gap", "method": {"name": "HSE06, without phonons or spin–orbit coupling, but for the values that name the coupling", "program": "dft"}, "notes": ["HSE06's band edges were sought on its k-mesh, at points where the ground state's bands lie at or near their edges, and where its own levels pointed to a narrower gap. So a place that symmetry doesn't fix is usually taken from those bands, and is only rough.", "The change that spin–orbit coupling makes to the gap is from HSE06 made self-consistent with it.", "Coordinates of k are in the reciprocal axes of the conventional cell."], "structure": {"cell": {"a": 4.829, "b": 6.463, "c": 8.531, "alpha": 85.91, "beta": 89.75, "gamma": 88.94}, "sites": [["Li", "1a", 0, 0, 0], ["In", "1c", 0, 0.5, 0], ["I", "2i", 0.013, 0.7988, 0.6577], ["I", "2i", 0.4913, 0.7227, 0.2625], ["O", "2i", 0.1436, 0.7661, 0.8626], ["O", "2i", 0.2097, 0.0327, 0.6043], ["O", "2i", 0.2441, 0.6144, 0.5727], ["O", "2i", 0.2536, 0.2665, 0.8962], ["O", "2i", 0.2827, 0.5123, 0.1913], ["O", "2i", 0.2788, 0.9384, 0.1878]], "relaxed_in": "r²SCAN+rVV10", "starting_structure": "a calculated one from the Materials Project"}, "values": {"band_gap_eV": 4.67, "gap_type": "indirect, but nearly direct", "valence_top_at": "zone-boundary point k = (0.5, 0.5, 0)", "conduction_bottom_at": "near k = (0.42, 0.4, −0.12)", "least_direct_gap_eV": 4.68, "least_direct_gap_at": "near k = (0.43, 0.43, −0.11)", "band_gap_with_spin_orbit_eV": 4.6, "least_direct_gap_with_spin_orbit_eV": 4.62}, "measured": ["Measured: band gap 4.27 eV (optical diffuse reflectance)."], "ground_state": {"method": "r²SCAN+rVV10", "program": "dft", "energy_above_hull_meV_per_atom": 0, "band_gap_eV": 3.76, "band_gap_with_spin_orbit_eV": 3.7, "magnetic_order": "none"}, "notes_on_the_results": {"notes": ["At their nearest, the two edges' k-points lie 0.16 Å⁻¹ apart."], "on_the_method": {"known_error": "In our tests on crystals other than halides to which it gave 4 to 6 eV, HSE06 missed 14 measured band gaps by 0.4 eV on average, nearly always too narrow, and 28 edges of absorption by as much, either way."}}, "run_times": {"this_property": ["HSE06 single point with band energies, 2 runs (18 atoms): 21 s (18 k-points, bands at 3 k-points) and 30 s (24 k-points, bands at 8 k-points) on 16 vCPUs (AMD EPYC).", "HSE06+SOC single point with band energies (18 atoms, 18 k-points, bands at 3 k-points): 2.7 min on 16 vCPUs (AMD EPYC).", "Together these used 57 vCPU-minutes."]}}